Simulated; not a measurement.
{"formula": "Sr2ZnPdO5", "space_group": "Cmc2_1", "property": "point defect", "of": {"defect": "Zn on Pd's site"}, "method": {"name": "r²SCAN supercell at one k-point, searched from several starting structures in PBEsol, corrected for its size, and set against HSE06's band edges", "program": "VASP 6.6.1, with our DFT code for the band edges and the permittivity, and pydefect 0.10.1 for the correction", "known_error": "This sort of defect wasn't checked systematically, but donors' levels deeper than 0.1 eV were 0.4 eV from measured ones on average, and anion vacancies' 0.6 eV, and localised holes were up to 0.8 eV too deep; formation energies were 0.5 eV off for Schottky and Frenkel pairs, nearly all in halides, and a like calculation of neutral oxygen vacancies was 0.8 eV off."}, "notes": ["Charges from 0 to −2 were calculated, in a supercell of 90 atoms whose images lie 10.3 Å apart. There, at one mean-value k-point, away from Γ, VASP relaxed ten defect structures with PBEsol, and then, with r²SCAN, the best at each charge that the defect held. A relaxation stops, often at its first step in the second functional, once it is predicted to gain under 4 meV more in the first or 8 meV in the second, and that gain is counted. One that runs out of steps may have up to 50 meV left. The size correction (after Kumagai and Oba) uses a static permittivity of 12.5 to 17.6 by axis.", "The remaining notes are on the crystal's structure and ground state.", "The gap of an oxide of Zn, Cd, In or tetravalent Sn in r²SCAN is often half the real one."], "caution": "Some of these results are doubtful; see the notes after them.", "structure": {"cell": {"a": 3.28, "b": 14.184, "c": 10.296}, "sites": [["Sr", "4a", 0, 0.0998, 0], ["Sr", "4a", 0, 0.1297, 0.3717], ["Zn", "4a", 0, 0.4496, 0.2193], ["Pd", "4a", 0, 0.2174, 0.6521], ["O", "4a", 0, 0.0723, 0.6232], ["O", "4a", 0, 0.2745, 0.0289], ["O", "4a", 0, 0.2989, 0.2735], ["O", "4a", 0, 0.358, 0.678], ["O", "4a", 0, 0.4989, 0.3881]], "relaxed_in": "r²SCAN", "starting_structure": "a calculated one from the Alexandria database"}, "values": {"host_band_gap_eV": 1.92, "stable_charges": [0, -1, -2], "further_charges_may_be_stable": true, "transition_levels": [{"charges": "0/-1", "above_valence_band_eV": null, "below_conduction_band_eV": null}, {"charges": "-1/-2", "above_valence_band_eV": 0.77, "below_conduction_band_eV": 1.15, "kind": "hole localised at the defect"}], "formation_energy_with_fermi_level_at_valence_band_top_eV": {"0": 2.49, "-1": 2.93, "-2": 3.69}, "formation_energy_with_fermi_level_in_mid_gap_eV": 1.78, "growth_for_these_energies": {"chemical_potentials_from_elements_at_0_K_eV": {"Zn": -2.88, "Pd": -0.97}, "in_equilibrium_with": ["the phases into which the crystal would decompose, in its place", "solid ZnO from the Materials Project", "solid Sr₂Pd₃O₈ from Alexandria", "solid Sr₃ZnPdO₆ (structure by analogy)", "solid SrPd₃O₄ from the Materials Project"]}, "unpaired_electrons": {"0": 0, "-1": 1, "-2": 0}}, "ground_state": {"method": "r²SCAN", "program": "our DFT code", "energy_above_hull_meV_per_atom": 63, "magnetic_order": "none"}, "notes_on_the_results": {"notes": ["Aligned by the mean electrostatic potential, HSE06's valence-band top lies 0.91 eV below r²SCAN's, and its conduction-band bottom 0.35 eV above r²SCAN's, whose gap is 0.65 eV with the supercell's settings. Unless it is said below, a deep level stays put while those edges move, so its depth changes by that edge's shift.", "The level (0/−1) isn't settled, since if the localised hole comes out too deep, it comes out too near the valence band. The crossing (0/−2) doesn't depend on that, and lies 0.60 eV above the valence-band top. At the level (−1/−2) the hole is localised on and around one O (one with 4 Sr and 2 Zn neighbours). Its energy is taken from the orbital that it empties, in the distorted cell with that orbital filled, since r²SCAN would spread it out, and moves with the valence-band top from r²SCAN to HSE06. In our tests holes that spread this far over their neighbours came out 0.2 to 0.3 eV too deep in a cell of the usual size.", "At a charge of −2, it has 6 O at 2.04 to 2.28 Å, where Pd had 6 O at 2.01 to 2.08 Å. At a charge of 0, it has 4 O at 1.90 to 2.02 Å, where Pd had 6 O at 2.01 to 2.08 Å (of which 2 O are now 2.62 to 2.99 Å away), and lies 0.6 Å off the site, and one O atom has moved 1.3 Å off its site, and two O have formed a bond of 1.52 Å. At a charge of −1 the defect has the localised hole. 23% of its orbital is on one O, with 21% on one Zn and 26% in all on three more O nearby. The first O's 2 bonds to Zn, of 2.04 to 2.29 Å, change by between −0.11 and +0.44 Å, and its 4 bonds to Sr, of 2.50 to 2.60 Å, lengthen by between 0.00 and 0.05 Å. The O moves 0.23 Å relative to those neighbours.", "By these energies the crystal can't form from O₂ at 1000 K and 1 bar (−1.10 eV for O), so, of the growths that its competing phases allow, the one that needs the least of that gas is taken, whether or not it is the best. These energies put the crystal 63 meV per atom above its competing phases of other formulas, so it is taken as level with them, which narrows the chemical potentials' range or fixes them.", "The following capture's numbers are only for information, and aren't settled, since the carrier is loosely trapped, and in GaN such a one's emission came out 0.8 eV too low. At a charge of −1 the defect can capture an electron from the conduction-band bottom, which frees 1.15 eV. The atoms then move, by 2.8 amu^½ Å in mass-weighted distance, and give 0.49 eV to phonons, so the emission peaks at 0.66 eV. Of that relaxation, 0.20 eV is the correction for the cell's size, mostly for the ions' polarisation beyond it. The motion and its forces are only those within the cell. By the forces that set off that motion, the phonons' mean energy is 42 meV, and so the Huang–Rhys factor is 11. That makes the band 0.34 eV wide at half its height in the cold, and 0.41 eV at 300 K. The two states' parabolas cross 0.23 eV up, which is the classical barrier to capture without light. Any error in HSE06's gap passes into these energies.", "No run was made at a positive charge, since the search stops where PBEsol shows no level of the defect's own for more holes, so such a state isn't ruled out.", "Whether the perfect crystal traps a hole as deeply isn't known.", "These numbers aren't settled, and are only for information. Counted from the valence-band top, the runs put the level (0/−1) at 0.44 eV.", "With the Fermi level less than 0.07 eV below the conduction-band bottom its energy is below zero, so it would form until it had pushed the Fermi level back. No growth is in equilibrium with so unstable a crystal. Its own atoms' chemical potentials are on average 0.06 eV higher than those that are used, and one element's may be many times that, which would shift the formation energies, but not the levels.", "The charge −1 is stable by only 0.17 eV, which is within this method's error, so it may not be stable at all. This Zn has no valence electron left to give once the defect's charge is −2, so at 0 the further holes are on the host's atoms. Only the nearest neighbours are listed, so longer bonds may be left out."]}, "run_times": {"this_property": ["Our DFT code, r²SCAN single point (18 atoms, 81 k-points): 49 s on 4 vCPUs (Intel Xeon).", "Our DFT code, HSE06 single point with band energies (18 atoms, 80 k-points, bands at 4 k-points): 2.2 min on 16 vCPUs (AMD EPYC).", "Our DFT code, r²SCAN single point with band energies (18 atoms, 80 k-points, bands at 4 k-points): 23 s on 4 vCPUs (Intel Xeon).", "Our DFT code, r²SCAN DFPT Γ-point phonons, permittivity and Born charges with their ground state (18 atoms, 120 k-points, further k-points of its own for the field's response): 76 s on 16 vCPUs (AMD EPYC).", "pydefect, finite-size charge corrections, 17 runs: 2 to 7 s each on 4 vCPUs, summing to 64 s.", "Its runs, timed or not, include those on the perfect crystal, and any on an element, but not those behind its hull of competing phases."]}}